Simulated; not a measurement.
{"material": "ZrNi₂Si₂ on Ge(110)", "family": "metallic compounds on silicon and germanium", "design": {"semiconductor": "Ge", "face": "(110)", "contact": "ZrNi2Si2"}, "name": "ZrNi₂Si₂ on Ge(110)", "semiconductor": "Ge", "semiconductor_face": "(110)", "contact": "ZrNi2Si2", "contact_structure": "relaxed from COD 1530965", "contact_space_group": "I4/mmm", "spin": "none, so any magnetic order is left out", "terminating_element": null, "segregated_element": null, "method": "Periodic cells of alternating semiconductor and contact, each with two interfaces and its own orientation of the contact, which takes the strain. The learned potential PET-MAD chose each cell's endings and arrangement. Our DFT code then relaxed all but the semiconductor's middle in r²SCAN (PAW, 480 eV). A barrier joins r²SCAN's Fermi level to the bulk's HSE06 band edges through the electrostatic potential in that middle, with spin–orbit coupling in the valence edge. It and the interface energy are means of the cell's two interfaces. The interface energy is against the bulk semiconductor and the strained contact, whose strain energy is the learned potential's, at the chemical potentials given, which are in the middle of any range that is left free, and against the pure element for any added atoms. That with no reservoir has each cell at the potentials that favour it least, of those that the two crystals allow. A relaxation has settled once its forces are under 0.12 eV/Å and the next step promises under 0.03 eV, or once they are under 0.35 eV/Å and two steps have gained under 0.03 eV.", "check_against_measurements": {"summary": "This method failed its comparison with measurements on such contacts. Against published barriers of 12 compound contacts on Si and Ge, half of them sputtered nitrides and most with one reading, it was 0.30 eV off (root mean square). The difference between two contacts was 0.36 eV off, which is worse than the 0.26 eV of predicting none, and had the right sign in only 7 of 18 pairs that differ by 0.2 eV or more. Three of the nitrides, including the worst miss, had an amorphous layer at the interface, which the calculation lacks, but it fails without them too. SiGe and interface energies are unchecked. So these values are this method's, and aren't known to be a real contact's.", "properties": {}}, "known_limit": "In the comparison with measurements, six of the seven contacts on Ge whose electron barriers were calculated under 0.35 eV measure 0.49 to 0.60 eV. So a low calculated electron barrier on Ge, or a high one for holes, is probably not a real contact's.", "notes": ["every interface is clean and at 0 K; the search lets the outer 3 to 4 Å of each crystal mix, which for a reactive metal can take up most or all of the contact, as that may be only 11 Å thick", "the search is short and can miss the lowest arrangement, and the barriers have no image lowering or band bending", "the k-mesh is shifted to leave out the zone's centre, so states at a band's very edge aren't sampled; a negative barrier means that the Fermi level lies in the band, and its size is rough", "VASP supplied the band edges' small steps from the k-mesh to the true extrema, and the spin–orbit shift"], "caution": "Some of these results are doubtful; see the notes after them.", "electron_barrier_eV": 0.52, "hole_barrier_eV": 0.13, "hse06_band_gap_eV": 0.65, "interface_energy_J_per_m2": 1.2, "interface_energy_with_no_reservoir_J_per_m2": 1.98, "values_are": "means over the cells", "cells_without_a_result": 0, "barrier_standard_error_eV": 0.1, "barrier_standard_error_is": "from the 0.14 eV by which such a contact's cells usually scatter", "chemical_potentials_against_the_elements_eV": {"Ge": 0.0, "Zr": -1.41, "Ni": -0.71, "Si": -0.71}, "cells": [{"contact_face": "(112)", "contact_strains_percent": [3.1, 0.9], "area_angstrom2": 91.1, "formula": "Ge108Ni36Si29Zr19", "electron_barrier_eV": 0.56, "hole_barrier_eV": 0.09, "interface_energy_J_per_m2": 1.15, "k_mesh": [6, 2, 1], "largest_force_eV_per_angstrom": 0.067, "relaxation_settled": true, "thickest_mixed_layer_angstrom": 1.6, "contact_atoms": 84, "contact_atoms_over_3.6_angstrom_from_the_semiconductors": 50, "structure_from_the_learned_potential": {"lattice_angstrom": [[0.0, 5.676, 0.0], [-16.053, 0.0, 0.0], [1.636, 1.632, 39.715]], "species": ["Si", "Si", "Si", "Ni", "Ni", "Ni", "Ni", "Ni", "Ni", "Zr", "Zr", "Zr", "Si", "Si", "Si", "Si", "Si", "Ge", "Zr", "Zr", "Zr", "Ni", "Ni", "Ni", "Ni", "Ni", "Ni", "Ge", "Ge", "Ge", "Ge", "Ge", "Ge", "Ge", "Ge", "Ge", "Ge", "Ge", "Ge", "Ge", "Ge", "Ge", "Ge", "Ge", "Ge", "Ge", "Ge", "Ge", "Ge", "Ge", "Ge", "Ge", "Ge", "Ge", "Ge", "Ge", "Ge", "Ge", "Ge", "Ge", "Ge", "Ge", "Ge", "Ge", "Ge", "Ge", "Ge", "Ge", "Ge", "Ge", "Ge", "Ge", "Ge", "Ge", "Ge", "Ge", "Ge", "Ge", "Ge", "Ge", "Ge", "Ge", "Ge", "Ge", "Ge", "Ge", "Ge", "Ge", "Ge", "Ge", "Ge", "Ge", "Ge", "Ge", "Ge", "Ge", "Ge", "Ge", "Ge", "Ge", "Ge", "Ge", "Ge", "Ge", "Ge", "Ge", "Ge", "Ge", "Ge", "Ge", "Ge", "Ge", "Ge", "Ge", "Ge", "Ge", "Ge", "Ge", "Ge", "Ge", "Ge", "Ge", "Ge", "Ge", "Ge", "Ge", "Ge", "Zr", "Ge", "Ge", "Ge", "Ge", "Ge", "Ge", "Ge", "Ni", "Ni", "Ni", "Ni", "Ni", "Ni", "Zr", "Zr", "Zr", "Si", "Si", "Si", "Si", "Si", "Si", "Zr", "Zr", "Zr", "Ni", "Ni", "Ni", "Ni", "Ni", "Ni", "Si", "Si", "Si", "Si", "Si", "Si", "Zr", "Zr", "Zr", "Ni", "Ni", "Ni", "Ni", "Ni", "Ni", "Si", "Si", "Si", "Si", "Si", "Si", "Zr", "Zr", "Zr", "Ni", "Ni", "Ni", "Ni", "Ni", "Ni", "Si", "Si", "Si"], "cartesian_positions_angstrom": [[-2.674, 4.897, -17.441], [-13.387, 4.901, -17.441], [-8.043, 4.909, -17.398], [-3.949, 3.074, -16.921], [-14.703, 3.085, -16.909], [-12.091, 3.093, -16.901], [-1.347, 3.088, -16.906], [-6.752, 3.066, -16.86], [-9.368, 3.078, -16.827], [-0.002, 0.285, -16.884], [-5.36, 0.291, -16.866], [-10.717, 0.278, -16.87], [-2.644, 1.295, -16.343], [-13.405, 1.302, -16.337], [-8.044, 1.315, -16.195], [0.002, 3.541, -15.178], [-10.776, 3.534, -15.138], [-5.322, 3.577, -15.116], [-8.083, 4.601, -14.699], [-2.613, 4.581, -14.692], [-13.433, 4.571, -14.692], [-3.874, 1.801, -14.583], [-14.706, 1.817, -14.549], [-12.159, 1.82, -14.575], [-1.342, 1.819, -14.552], [-9.501, 1.794, -14.428], [-6.593, 1.741, -14.412], [-10.88, 5.644, -13.928], [0.003, 5.695, -13.921], [-5.142, 5.696, -13.847], [-8.054, 1.008, -12.779], [-14.03, 2.64, -12.456], [-2.025, 2.638, -12.46], [-9.952, 2.788, -12.17], [-6.12, 2.748, -12.128], [-11.994, 4.249, -12.101], [-4.072, 4.222, -12.074], [-16.054, 4.166, -11.986], [-8.024, 4.31, -11.807], [-2.032, 1.443, -10.202], [-14.02, 1.446, -10.201], [-16.052, 5.708, -10.074], [-4.002, 5.647, -10.048], [-10.043, 1.416, -10.042], [-12.044, 5.659, -10.062], [-6.008, 1.393, -10.014], [-8.033, 5.69, -9.817], [-1.99, 2.816, -8.099], [-14.057, 2.82, -8.1], [0.003, 4.284, -8.056], [-5.981, 2.831, -8.022], [-10.073, 2.83, -8.028], [-12.068, 4.266, -8.034], [-3.979, 4.258, -8.024], [-8.028, 4.183, -7.933], [-14.047, 1.419, -6.02], [-10.033, 1.419, -6.02], [-6.02, 1.419, -6.02], [-2.007, 1.419, -6.02], [-12.04, 0.0, -6.02], [-8.027, 0.0, -6.02], [-4.013, 0.0, -6.02], [0.0, 0.0, -6.02], [-12.04, 4.257, -4.013], [-8.027, 4.257, -4.013], [-4.013, 4.257, -4.013], [0.0, 4.257, -4.013], [-10.033, 2.838, -4.013], [-6.02, 2.838, -4.013], [-2.007, 2.838, -4.013], [-14.047, 2.838, -4.013], [-10.033, 1.419, -2.007], [-6.02, 1.419, -2.007], [-2.007, 1.419, -2.007], [-14.047, 1.419, -2.007], [-8.027, 0.0, -2.007], [-4.013, 0.0, -2.007], [0.0, 0.0, -2.007], [-12.04, 0.0, -2.007], [-8.027, 4.257, 0.0], [-4.013, 4.257, 0.0], [0.0, 4.257, 0.0], [-12.04, 4.257, 0.0], [-6.02, 2.838, 0.0], [-2.007, 2.838, 0.0], [-14.047, 2.838, 0.0], [-10.033, 2.838, 0.0], [-6.02, 1.419, 2.007], [-2.007, 1.419, 2.007], [-14.047, 1.419, 2.007], [-10.033, 1.419, 2.007], [-4.013, 0.0, 2.007], [0.0, 0.0, 2.007], [-12.04, 0.0, 2.007], [-8.027, 0.0, 2.007], [-4.013, 4.257, 4.013], [0.0, 4.257, 4.013], [-12.04, 4.257, 4.013], [-8.027, 4.257, 4.013], [-2.007, 2.838, 4.013], [-14.047, 2.838, 4.013], [-10.033, 2.838, 4.013], [-6.02, 2.838, 4.013], [-2.007, 1.419, 6.02], [-14.047, 1.419, 6.02], [-10.033, 1.419, 6.02], [-6.02, 1.419, 6.02], [0.0, 0.0, 6.02], [-12.04, 0.0, 6.02], [-8.027, 0.0, 6.02], [-4.013, 0.0, 6.02], [-8.036, 4.224, 7.978], [-3.969, 4.206, 8.004], [-10.061, 2.863, 7.984], [-12.064, 4.317, 8.062], [-14.074, 2.857, 8.052], [-0.016, 4.31, 8.092], [-6.016, 2.78, 8.067], [-1.969, 2.753, 8.154], [-8.177, 5.533, 10.036], [-3.924, 5.52, 10.071], [-9.946, 1.549, 10.051], [-12.008, -0.018, 10.22], [-14.046, 1.58, 10.197], [-6.057, 1.201, 10.049], [-15.914, 5.591, 10.291], [-2.133, 1.537, 10.481], [-11.853, 2.999, 11.491], [-9.128, 3.916, 11.728], [-6.328, 2.896, 11.929], [-3.486, 3.707, 11.76], [-14.544, 3.9, 11.749], [-1.054, 0.419, 12.916], [-11.77, 0.453, 12.944], [-6.382, 0.39, 13.107], [-5.038, 4.147, 13.593], [-15.781, 4.28, 13.688], [-7.719, 4.144, 13.623], [-10.417, 4.327, 13.638], [-13.131, 4.322, 13.642], [-2.371, 4.318, 13.685], [-14.448, 1.516, 13.747], [-3.712, 1.463, 13.768], [-9.067, 1.472, 13.783], [-1.054, 2.526, 14.151], [-11.763, 2.549, 14.227], [-6.379, 2.43, 14.428], [-3.726, 4.76, 15.408], [-9.069, 4.764, 15.399], [-14.448, 4.784, 15.418], [-1.043, 0.127, 15.971], [-11.766, 0.137, 15.937], [-6.403, 0.075, 16.009], [-2.384, 2.963, 15.952], [-15.764, 2.964, 15.954], [-10.396, 2.985, 15.959], [-13.127, 2.999, 15.959], [-7.787, 2.997, 16.029], [-4.994, 2.996, 16.04], [-14.429, 1.191, 16.51], [-3.719, 1.164, 16.526], [-9.08, 1.17, 16.522], [-1.051, 3.464, 17.717], [-6.398, 3.445, 17.769], [-11.754, 3.466, 17.707], [-3.723, 4.508, 18.272], [-9.081, 4.51, 18.262], [-14.431, 4.512, 18.237], [-15.784, 1.673, 18.251], [-5.073, 1.648, 18.279], [-10.431, 1.674, 18.257], [-2.369, 1.672, 18.266], [-7.724, 1.649, 18.273], [-13.068, 1.672, 18.244], [-1.051, 5.557, 18.793], [-6.4, 5.546, 18.834], [-11.75, 5.559, 18.782], [-3.725, 2.153, 20.025], [-9.077, 2.151, 20.018], [-14.423, 2.15, 19.995], [-6.404, 3.196, 20.602], [-11.749, 3.195, 20.537], [-1.05, 3.195, 20.542], [-2.407, 0.36, 20.547], [-7.757, 0.367, 20.576], [-13.101, 0.364, 20.529], [-5.045, 0.371, 20.579], [-10.393, 0.357, 20.538], [-15.741, 0.363, 20.532], [-3.735, 4.246, 21.106], [-9.068, 4.244, 21.1], [-14.421, 4.246, 21.057]]}, "structure_relaxed_in_r2scan": {"lattice_angstrom": [[0.0, 5.676, 0.0], [-16.053, 0.0, 0.0], [1.626, 1.636, 39.648]], "species": ["Si", "Si", "Si", "Ni", "Ni", "Ni", "Ni", "Ni", "Ni", "Zr", "Zr", "Zr", "Si", "Si", "Si", "Si", "Si", "Ge", "Zr", "Zr", "Zr", "Ni", "Ni", "Ni", "Ni", "Ni", "Ni", "Ge", "Ge", "Ge", "Ge", "Ge", "Ge", "Ge", "Ge", "Ge", "Ge", "Ge", "Ge", "Ge", "Ge", "Ge", "Ge", "Ge", "Ge", "Ge", "Ge", "Ge", "Ge", "Ge", "Ge", "Ge", "Ge", "Ge", "Ge", "Ge", "Ge", "Ge", "Ge", "Ge", "Ge", "Ge", "Ge", "Ge", "Ge", "Ge", "Ge", "Ge", "Ge", "Ge", "Ge", "Ge", "Ge", "Ge", "Ge", "Ge", "Ge", "Ge", "Ge", "Ge", "Ge", "Ge", "Ge", "Ge", "Ge", "Ge", "Ge", "Ge", "Ge", "Ge", "Ge", "Ge", "Ge", "Ge", "Ge", "Ge", "Ge", "Ge", "Ge", "Ge", "Ge", "Ge", "Ge", "Ge", "Ge", "Ge", "Ge", "Ge", "Ge", "Ge", "Ge", "Ge", "Ge", "Ge", "Ge", "Ge", "Ge", "Ge", "Ge", "Ge", "Ge", "Ge", "Ge", "Ge", "Ge", "Ge", "Ge", "Zr", "Ge", "Ge", "Ge", "Ge", "Ge", "Ge", "Ge", "Ni", "Ni", "Ni", "Ni", "Ni", "Ni", "Zr", "Zr", "Zr", "Si", "Si", "Si", "Si", "Si", "Si", "Zr", "Zr", "Zr", "Ni", "Ni", "Ni", "Ni", "Ni", "Ni", "Si", "Si", "Si", "Si", "Si", "Si", "Zr", "Zr", "Zr", "Ni", "Ni", "Ni", "Ni", "Ni", "Ni", "Si", "Si", "Si", "Si", "Si", "Si", "Zr", "Zr", "Zr", "Ni", "Ni", "Ni", "Ni", "Ni", "Ni", "Si", "Si", "Si"], "cartesian_positions_angstrom": [[-2.661, 4.878, -17.408], [-13.383, 4.885, -17.422], [-8.034, 4.898, -17.364], [-3.917, 3.046, -16.89], [-14.671, 3.059, -16.889], [-12.098, 3.071, -16.873], [-1.36, 3.058, -16.885], [-6.764, 3.057, -16.814], [-9.342, 3.065, -16.785], [0.009, 0.277, -16.84], [-5.331, 0.294, -16.831], [-10.722, 0.278, -16.838], [-2.644, 1.272, -16.298], [-13.387, 1.279, -16.306], [-8.036, 1.302, -16.152], [0.014, 3.539, -15.193], [-10.76, 3.51, -15.116], [-5.306, 3.537, -15.097], [-8.065, 4.537, -14.668], [-2.579, 4.546, -14.672], [-13.439, 4.536, -14.686], [-3.822, 1.832, -14.503], [-14.704, 1.838, -14.545], [-12.163, 1.834, -14.536], [-1.309, 1.835, -14.548], [-9.509, 1.763, -14.365], [-6.581, 1.717, -14.344], [-10.913, 5.631, -13.931], [0.02, 5.725, -13.922], [-5.091, 5.69, -13.873], [-8.051, 0.946, -12.733], [-14.0, 2.644, -12.466], [-2.108, 2.618, -12.482], [-9.979, 2.749, -12.127], [-6.116, 2.734, -12.105], [-11.969, 4.255, -12.07], [-4.118, 4.239, -12.047], [-16.083, 4.154, -12.015], [-8.041, 4.239, -11.781], [-2.053, 1.462, -10.199], [-14.02, 1.462, -10.198], [-16.065, 5.73, -10.112], [-4.013, 5.654, -10.025], [-10.069, 1.412, -10.007], [-12.059, 5.658, -10.037], [-6.006, 1.402, -9.994], [-8.041, 5.715, -9.838], [-1.995, 2.834, -8.097], [-14.066, 2.835, -8.098], [-0.004, 4.303, -8.069], [-5.989, 2.843, -8.014], [-10.078, 2.842, -8.017], [-12.076, 4.264, -8.021], [-3.987, 4.259, -8.014], [-8.034, 4.194, -7.943], [-14.047, 1.419, -6.02], [-10.033, 1.419, -6.02], [-6.02, 1.419, -6.02], [-2.007, 1.419, -6.02], [-12.04, 0.0, -6.02], [-8.027, 0.0, -6.02], [-4.013, 0.0, -6.02], [0.0, 0.0, -6.02], [-12.04, 4.257, -4.013], [-8.027, 4.257, -4.013], [-4.013, 4.257, -4.013], [0.0, 4.257, -4.013], [-10.033, 2.838, -4.013], [-6.02, 2.838, -4.013], [-2.007, 2.838, -4.013], [-14.047, 2.838, -4.013], [-10.033, 1.419, -2.007], [-6.02, 1.419, -2.007], [-2.007, 1.419, -2.007], [-14.047, 1.419, -2.007], [-8.027, 0.0, -2.007], [-4.013, 0.0, -2.007], [0.0, 0.0, -2.007], [-12.04, 0.0, -2.007], [-8.027, 4.257, 0.0], [-4.013, 4.257, 0.0], [0.0, 4.257, 0.0], [-12.04, 4.257, 0.0], [-6.02, 2.838, 0.0], [-2.007, 2.838, 0.0], [-14.047, 2.838, 0.0], [-10.033, 2.838, 0.0], [-6.02, 1.419, 2.007], [-2.007, 1.419, 2.007], [-14.047, 1.419, 2.007], [-10.033, 1.419, 2.007], [-4.013, 0.0, 2.007], [0.0, 0.0, 2.007], [-12.04, 0.0, 2.007], [-8.027, 0.0, 2.007], [-4.013, 4.257, 4.013], [0.0, 4.257, 4.013], [-12.04, 4.257, 4.013], [-8.027, 4.257, 4.013], [-2.007, 2.838, 4.013], [-14.047, 2.838, 4.013], [-10.033, 2.838, 4.013], [-6.02, 2.838, 4.013], [-2.007, 1.419, 6.02], [-14.047, 1.419, 6.02], [-10.033, 1.419, 6.02], [-6.02, 1.419, 6.02], [0.0, 0.0, 6.02], [-12.04, 0.0, 6.02], [-8.027, 0.0, 6.02], [-4.013, 0.0, 6.02], [-8.034, 4.216, 7.98], [-3.987, 4.197, 8.001], [-10.063, 2.865, 8.004], [-12.058, 4.344, 8.043], [-14.053, 2.86, 8.052], [-0.012, 4.297, 8.083], [-6.018, 2.766, 8.066], [-1.977, 2.752, 8.149], [-8.187, 5.538, 10.034], [-3.928, 5.505, 10.064], [-9.96, 1.527, 10.082], [-12.056, -0.056, 10.242], [-14.058, 1.59, 10.205], [-6.058, 1.187, 10.052], [-15.887, 5.565, 10.281], [-2.131, 1.503, 10.473], [-11.834, 2.986, 11.5], [-9.157, 3.936, 11.717], [-6.278, 2.858, 11.953], [-3.477, 3.739, 11.792], [-14.547, 3.848, 11.734], [-1.027, 0.433, 12.985], [-11.78, 0.455, 12.97], [-6.394, 0.388, 13.13], [-5.034, 4.167, 13.601], [-15.766, 4.29, 13.678], [-7.707, 4.117, 13.574], [-10.429, 4.316, 13.631], [-13.132, 4.293, 13.615], [-2.357, 4.342, 13.693], [-14.428, 1.538, 13.729], [-3.69, 1.505, 13.747], [-9.105, 1.496, 13.763], [-1.039, 2.555, 14.164], [-11.766, 2.557, 14.262], [-6.374, 2.452, 14.443], [-3.719, 4.78, 15.405], [-9.055, 4.774, 15.364], [-14.44, 4.811, 15.396], [-1.051, 0.129, 15.993], [-11.756, 0.142, 15.937], [-6.393, 0.09, 16.01], [-2.388, 2.977, 15.945], [-15.748, 3.001, 15.956], [-10.372, 3.0, 15.953], [-13.156, 3.019, 15.96], [-7.795, 3.015, 16.019], [-4.974, 3.024, 16.037], [-14.436, 1.202, 16.504], [-3.711, 1.185, 16.519], [-9.077, 1.174, 16.505], [-1.051, 3.471, 17.704], [-6.398, 3.443, 17.753], [-11.747, 3.473, 17.685], [-3.727, 4.515, 18.268], [-9.073, 4.517, 18.25], [-14.417, 4.525, 18.234], [-15.809, 1.675, 18.234], [-5.086, 1.653, 18.26], [-10.44, 1.689, 18.242], [-2.354, 1.69, 18.259], [-7.71, 1.652, 18.251], [-13.045, 1.682, 18.223], [-1.054, 5.563, 18.789], [-6.399, 5.552, 18.825], [-11.743, 5.568, 18.77], [-3.729, 2.158, 19.998], [-9.072, 2.153, 19.985], [-14.421, 2.149, 19.953], [-6.403, 3.188, 20.574], [-11.748, 3.198, 20.507], [-1.042, 3.197, 20.512], [-2.429, 0.362, 20.527], [-7.77, 0.37, 20.553], [-13.121, 0.361, 20.495], [-5.034, 0.374, 20.557], [-10.37, 0.355, 20.513], [-15.722, 0.365, 20.506], [-3.742, 4.25, 21.092], [-9.059, 4.245, 21.078], [-14.42, 4.241, 21.027]]}}, {"contact_face": "(112)", "contact_strains_percent": [5.6, -1.5], "area_angstrom2": 91.1, "formula": "Ge103Ni36Si30Zr20", "electron_barrier_eV": 0.48, "hole_barrier_eV": 0.18, "interface_energy_J_per_m2": 1.25, "k_mesh": [4, 2, 1], "largest_force_eV_per_angstrom": 0.064, "relaxation_settled": true, "thickest_mixed_layer_angstrom": 1.4, "contact_atoms": 86, "contact_atoms_over_3.6_angstrom_from_the_semiconductors": 53, "structure_from_the_learned_potential": {"lattice_angstrom": [[-8.027, 0.0, 0.0], [-4.013, -11.351, 0.0], [-1.168, -0.012, 38.759]], "species": ["Si", "Si", "Si", "Ni", "Ni", "Ni", "Ni", "Ni", "Ni", "Zr", "Zr", "Zr", "Si", "Si", "Si", "Si", "Si", "Si", "Zr", "Zr", "Zr", "Ni", "Ni", "Ni", "Ni", "Ni", "Ni", "Ge", "Ge", "Ge", "Ge", "Ge", "Ge", "Ge", "Ge", "Zr", "Ge", "Ge", "Ge", "Ge", "Ge", "Ge", "Ge", "Ge", "Ge", "Ge", "Ge", "Ge", "Ge", "Ge", "Ge", "Ge", "Ge", "Ge", "Ge", "Ge", "Ge", "Ge", "Ge", "Ge", "Ge", "Ge", "Ge", "Ge", "Ge", "Ge", "Ge", "Ge", "Ge", "Ge", "Ge", "Ge", "Ge", "Ge", "Ge", "Ge", "Ge", "Ge", "Ge", "Ge", "Ge", "Ge", "Ge", "Ge", "Ge", "Ge", "Ge", "Ge", "Ge", "Ge", "Ge", "Ge", "Ge", "Ge", "Ge", "Ge", "Ge", "Ge", "Ge", "Ge", "Ge", "Ge", "Ge", "Ge", "Ge", "Ge", "Ge", "Ge", "Ge", "Ge", "Ge", "Ge", "Ge", "Ge", "Ge", "Ge", "Ge", "Ge", "Ge", "Ge", "Ge", "Ge", "Ge", "Ge", "Ge", "Zr", "Ge", "Ge", "Ge", "Ge", "Ge", "Ge", "Ni", "Ni", "Zr", "Zr", "Ni", "Zr", "Ni", "Ni", "Ni", "Si", "Si", "Si", "Si", "Si", "Si", "Zr", "Zr", "Ni", "Ni", "Zr", "Ni", "Ni", "Ni", "Ni", "Si", "Si", "Si", "Si", "Si", "Si", "Ni", "Ni", "Ni", "Zr", "Zr", "Zr", "Ni", "Ni", "Ni", "Si", "Si", "Si", "Si", "Si", "Si", "Ni", "Ni", "Ni", "Zr", "Zr", "Zr", "Ni", "Ni", "Ni", "Si", "Si", "Si"], "cartesian_positions_angstrom": [[-1.367, -2.908, -17.041], [-9.364, -10.425, -17.019], [-5.374, -6.668, -16.995], [-1.005, -0.729, -16.505], [-7.154, -2.601, -16.506], [-7.155, -10.164, -16.471], [-5.042, -4.5, -16.462], [-9.095, -8.257, -16.414], [-3.147, -6.387, -16.408], [-4.117, -1.68, -16.441], [-4.084, -9.237, -16.422], [-8.173, -5.483, -16.4], [-6.83, -0.48, -15.894], [-6.901, -8.038, -15.828], [-2.893, -4.231, -15.8], [-6.437, -3.892, -14.867], [-2.381, -0.118, -14.832], [-10.368, -7.581, -14.702], [-1.089, -2.63, -14.328], [-9.181, -10.198, -14.277], [-5.215, -6.476, -14.23], [-4.149, -11.238, -14.204], [-6.105, -9.338, -14.153], [-6.177, -1.72, -14.072], [-4.295, -3.621, -13.982], [-8.19, -7.536, -13.96], [-2.335, -5.393, -13.908], [-7.964, -5.228, -13.438], [-3.844, -9.1, -13.383], [-3.961, -1.341, -13.402], [-6.142, -3.569, -12.364], [-7.63, -1.235, -12.299], [-2.544, -3.528, -12.269], [-6.461, -8.169, -12.174], [-3.397, -6.763, -12.129], [-6.039, -11.271, -12.126], [-9.176, -7.82, -11.722], [-9.747, -9.814, -10.166], [-8.27, -5.868, -10.149], [-11.824, -11.226, -10.151], [-3.894, -0.1, -10.15], [-6.188, -4.457, -10.036], [-5.974, -9.689, -10.009], [-2.175, -4.305, -9.95], [-4.11, -5.775, -9.948], [-7.996, -1.356, -8.115], [-6.034, -2.864, -8.095], [-9.997, -8.578, -8.039], [-4.019, -1.397, -8.062], [-2.004, -2.785, -8.036], [-8.081, -7.067, -8.011], [-3.977, -7.156, -7.968], [-6.039, -8.436, -7.95], [-10.033, -9.932, -6.02], [-6.02, -9.932, -6.02], [-6.02, -4.257, -6.02], [-2.007, -4.257, -6.02], [-8.027, -5.676, -6.02], [-4.013, -5.676, -6.02], [-8.027, -11.351, -6.02], [-4.013, -11.351, -6.02], [-8.027, -7.095, -4.013], [-4.013, -7.095, -4.013], [-4.013, -1.419, -4.013], [-8.027, -1.419, -4.013], [-6.02, -2.838, -4.013], [-2.007, -2.838, -4.013], [-6.02, -8.514, -4.013], [-10.033, -8.514, -4.013], [-6.02, -4.257, -2.007], [-2.007, -4.257, -2.007], [-6.02, -9.932, -2.007], [-10.033, -9.932, -2.007], [-8.027, -11.351, -2.007], [-4.013, -11.351, -2.007], [-4.013, -5.676, -2.007], [-8.027, -5.676, -2.007], [-4.013, -1.419, 0.0], [-8.027, -1.419, 0.0], [-4.013, -7.095, 0.0], [-8.027, -7.095, 0.0], [-6.02, -8.514, 0.0], [-10.033, -8.514, 0.0], [-2.007, -2.838, 0.0], [-6.02, -2.838, 0.0], [-6.02, -9.932, 2.007], [-10.033, -9.932, 2.007], [-2.007, -4.257, 2.007], [-6.02, -4.257, 2.007], [-4.013, -5.676, 2.007], [-8.027, -5.676, 2.007], [-4.013, -11.351, 2.007], [-8.027, -11.351, 2.007], [-4.013, -7.095, 4.013], [-8.027, -7.095, 4.013], [-8.027, -1.419, 4.013], [-4.013, -1.419, 4.013], [-2.007, -2.838, 4.013], [-6.02, -2.838, 4.013], [-10.033, -8.514, 4.013], [-6.02, -8.514, 4.013], [-2.007, -4.257, 6.02], [-6.02, -4.257, 6.02], [-10.033, -9.932, 6.02], [-6.02, -9.932, 6.02], [-4.013, -11.351, 6.02], [-8.027, -11.351, 6.02], [-8.027, -5.676, 6.02], [-4.013, -5.676, 6.02], [-8.04, -1.483, 7.9], [-4.018, -1.52, 7.992], [-6.043, -2.903, 7.998], [-10.076, -8.495, 8.047], [-2.001, -2.872, 8.023], [-5.97, -8.436, 8.118], [-4.005, -6.922, 8.138], [-8.068, -7.062, 8.12], [-9.999, -10.235, 9.868], [-7.995, -0.262, 9.958], [-6.211, -4.173, 10.132], [-2.108, -4.02, 10.2], [-4.427, -0.738, 10.273], [-5.164, -9.384, 10.313], [-8.198, -5.603, 10.212], [-4.078, -5.48, 10.331], [-8.305, -8.261, 11.062], [-3.121, -7.681, 11.294], [-6.809, -2.098, 11.397], [-6.856, -10.723, 11.538], [-2.193, -2.642, 12.334], [-6.406, -6.444, 12.42], [-10.221, -10.186, 12.488], [-4.101, -6.198, 12.921], [-6.068, -4.147, 12.988], [-5.137, -8.982, 13.232], [-4.877, -1.364, 13.244], [-10.042, -8.01, 13.292], [-9.044, -5.227, 13.264], [-8.101, -2.39, 13.286], [-1.94, -0.528, 13.282], [-8.076, -9.906, 13.335], [-3.813, -4.03, 13.557], [-7.783, -0.205, 13.706], [-7.855, -7.744, 13.827], [-3.414, -7.326, 14.86], [-7.266, -3.651, 14.879], [-7.276, -11.197, 14.976], [-6.095, -6.182, 15.422], [-2.059, -2.437, 15.443], [-5.045, -3.372, 15.369], [-3.064, -5.183, 15.384], [-10.11, -9.954, 15.502], [-7.005, -1.452, 15.444], [-5.054, -10.918, 15.469], [-7.06, -9.021, 15.512], [-9.224, -7.12, 15.517], [-8.853, -4.967, 16.017], [-4.847, -8.75, 16.035], [-4.814, -1.223, 16.048], [-4.385, -4.628, 17.149], [-0.346, -0.861, 17.176], [-8.421, -8.402, 17.21], [-2.172, -4.389, 17.749], [-6.166, -0.6, 17.748], [-6.198, -8.154, 17.749], [-7.131, -3.427, 17.72], [-7.144, -10.992, 17.768], [-3.164, -7.198, 17.746], [-4.09, -2.49, 17.755], [-4.114, -10.04, 17.745], [-8.152, -6.239, 17.748], [-5.92, -5.994, 18.282], [-1.877, -2.226, 18.293], [-9.929, -9.79, 18.324], [-9.484, -5.655, 19.492], [-5.438, -1.87, 19.468], [-5.454, -9.419, 19.473], [-7.259, -5.419, 20.027], [-3.225, -1.618, 20.019], [-11.279, -9.176, 20.028], [-4.221, -4.452, 20.03], [-8.204, -0.656, 20.015], [-8.237, -8.223, 20.051], [-9.184, -3.501, 20.017], [-9.186, -11.065, 20.034], [-5.206, -7.26, 20.029], [-2.994, -7.024, 20.61], [-6.962, -3.254, 20.566], [-6.967, -10.802, 20.585]]}, "structure_relaxed_in_r2scan": {"lattice_angstrom": [[-8.027, 0.0, 0.0], [-4.013, -11.351, 0.0], [-1.134, 0.014, 38.79]], "species": ["Si", "Si", "Si", "Ni", "Ni", "Ni", "Ni", "Ni", "Ni", "Zr", "Zr", "Zr", "Si", "Si", "Si", "Si", "Si", "Si", "Zr", "Zr", "Zr", "Ni", "Ni", "Ni", "Ni", "Ni", "Ni", "Ge", "Ge", "Ge", "Ge", "Ge", "Ge", "Ge", "Ge", "Zr", "Ge", "Ge", "Ge", "Ge", "Ge", "Ge", "Ge", "Ge", "Ge", "Ge", "Ge", "Ge", "Ge", "Ge", "Ge", "Ge", "Ge", "Ge", "Ge", "Ge", "Ge", "Ge", "Ge", "Ge", "Ge", "Ge", "Ge", "Ge", "Ge", "Ge", "Ge", "Ge", "Ge", "Ge", "Ge", "Ge", "Ge", "Ge", "Ge", "Ge", "Ge", "Ge", "Ge", "Ge", "Ge", "Ge", "Ge", "Ge", "Ge", "Ge", "Ge", "Ge", "Ge", "Ge", "Ge", "Ge", "Ge", "Ge", "Ge", "Ge", "Ge", "Ge", "Ge", "Ge", "Ge", "Ge", "Ge", "Ge", "Ge", "Ge", "Ge", "Ge", "Ge", "Ge", "Ge", "Ge", "Ge", "Ge", "Ge", "Ge", "Ge", "Ge", "Ge", "Ge", "Ge", "Ge", "Ge", "Ge", "Ge", "Zr", "Ge", "Ge", "Ge", "Ge", "Ge", "Ge", "Ni", "Ni", "Zr", "Zr", "Ni", "Zr", "Ni", "Ni", "Ni", "Si", "Si", "Si", "Si", "Si", "Si", "Zr", "Zr", "Ni", "Ni", "Zr", "Ni", "Ni", "Ni", "Ni", "Si", "Si", "Si", "Si", "Si", "Si", "Ni", "Ni", "Ni", "Zr", "Zr", "Zr", "Ni", "Ni", "Ni", "Si", "Si", "Si", "Si", "Si", "Si", "Ni", "Ni", "Ni", "Zr", "Zr", "Zr", "Ni", "Ni", "Ni", "Si", "Si", "Si"], "cartesian_positions_angstrom": [[-1.373, -2.9, -17.043], [-9.377, -10.408, -17.022], [-5.388, -6.658, -16.999], [-0.97, -0.732, -16.519], [-7.159, -2.597, -16.503], [-7.163, -10.149, -16.486], [-5.038, -4.489, -16.464], [-9.093, -8.24, -16.397], [-3.166, -6.39, -16.429], [-4.122, -1.679, -16.47], [-4.114, -9.225, -16.418], [-8.184, -5.488, -16.389], [-6.82, -0.477, -15.86], [-6.894, -8.036, -15.82], [-2.893, -4.247, -15.799], [-6.442, -3.892, -14.878], [-2.354, -0.11, -14.876], [-10.374, -7.534, -14.709], [-1.069, -2.624, -14.325], [-9.086, -10.178, -14.286], [-5.205, -6.448, -14.235], [-4.15, -11.234, -14.162], [-6.096, -9.349, -14.16], [-6.225, -1.749, -14.026], [-4.298, -3.64, -13.989], [-8.184, -7.571, -13.936], [-2.366, -5.362, -13.866], [-7.984, -5.257, -13.449], [-3.825, -9.072, -13.414], [-3.962, -1.362, -13.508], [-6.189, -3.607, -12.401], [-7.676, -1.228, -12.252], [-2.557, -3.497, -12.276], [-6.417, -8.159, -12.192], [-3.347, -6.805, -12.112], [-6.106, -11.299, -12.164], [-9.131, -7.81, -11.679], [-9.72, -9.8, -10.136], [-8.288, -5.85, -10.14], [-11.814, -11.2, -10.136], [-3.886, -0.104, -10.125], [-6.197, -4.469, -10.044], [-5.957, -9.701, -10.03], [-2.194, -4.28, -9.96], [-4.109, -5.778, -9.97], [-7.991, -1.348, -8.112], [-6.036, -2.861, -8.094], [-9.997, -8.562, -8.018], [-4.021, -1.395, -8.051], [-2.002, -2.777, -8.029], [-8.078, -7.059, -8.009], [-3.987, -7.148, -7.977], [-6.042, -8.447, -7.955], [-10.033, -9.932, -6.02], [-6.02, -9.932, -6.02], [-6.02, -4.257, -6.02], [-2.007, -4.257, -6.02], [-8.027, -5.676, -6.02], [-4.013, -5.676, -6.02], [-8.027, -11.351, -6.02], [-4.013, -11.351, -6.02], [-8.027, -7.095, -4.013], [-4.013, -7.095, -4.013], [-4.013, -1.419, -4.013], [-8.027, -1.419, -4.013], [-6.02, -2.838, -4.013], [-2.007, -2.838, -4.013], [-6.02, -8.514, -4.013], [-10.033, -8.514, -4.013], [-6.02, -4.257, -2.007], [-2.007, -4.257, -2.007], [-6.02, -9.932, -2.007], [-10.033, -9.932, -2.007], [-8.027, -11.351, -2.007], [-4.013, -11.351, -2.007], [-4.013, -5.676, -2.007], [-8.027, -5.676, -2.007], [-4.013, -1.419, 0.0], [-8.027, -1.419, 0.0], [-4.013, -7.095, 0.0], [-8.027, -7.095, 0.0], [-6.02, -8.514, 0.0], [-10.033, -8.514, 0.0], [-2.007, -2.838, 0.0], [-6.02, -2.838, 0.0], [-6.02, -9.932, 2.007], [-10.033, -9.932, 2.007], [-2.007, -4.257, 2.007], [-6.02, -4.257, 2.007], [-4.013, -5.676, 2.007], [-8.027, -5.676, 2.007], [-4.013, -11.351, 2.007], [-8.027, -11.351, 2.007], [-4.013, -7.095, 4.013], [-8.027, -7.095, 4.013], [-8.027, -1.419, 4.013], [-4.013, -1.419, 4.013], [-2.007, -2.838, 4.013], [-6.02, -2.838, 4.013], [-10.033, -8.514, 4.013], [-6.02, -8.514, 4.013], [-2.007, -4.257, 6.02], [-6.02, -4.257, 6.02], [-10.033, -9.932, 6.02], [-6.02, -9.932, 6.02], [-4.013, -11.351, 6.02], [-8.027, -11.351, 6.02], [-8.027, -5.676, 6.02], [-4.013, -5.676, 6.02], [-8.058, -1.476, 7.893], [-4.037, -1.505, 7.985], [-6.058, -2.889, 7.969], [-10.08, -8.479, 8.033], [-2.021, -2.855, 8.001], [-5.965, -8.436, 8.102], [-4.017, -6.911, 8.145], [-8.063, -7.049, 8.112], [-9.939, -10.206, 9.828], [-7.927, -0.206, 9.92], [-6.238, -4.142, 10.085], [-2.124, -3.979, 10.187], [-4.415, -0.733, 10.284], [-5.185, -9.388, 10.318], [-8.212, -5.602, 10.219], [-4.093, -5.459, 10.31], [-8.324, -8.247, 11.1], [-3.105, -7.669, 11.282], [-6.819, -2.084, 11.399], [-6.83, -10.765, 11.564], [-2.2, -2.694, 12.378], [-6.408, -6.476, 12.486], [-10.215, -10.198, 12.501], [-4.088, -6.23, 12.888], [-6.092, -4.198, 13.048], [-5.166, -9.008, 13.257], [-4.913, -1.408, 13.269], [-10.06, -8.02, 13.301], [-9.079, -5.303, 13.281], [-8.089, -2.381, 13.29], [-1.95, -0.555, 13.319], [-8.058, -9.96, 13.338], [-3.828, -4.082, 13.573], [-7.787, -0.204, 13.714], [-7.87, -7.804, 13.854], [-3.427, -7.322, 14.865], [-7.294, -3.643, 14.894], [-7.288, -11.21, 15.006], [-6.075, -6.183, 15.439], [-2.045, -2.435, 15.483], [-5.056, -3.393, 15.384], [-3.065, -5.187, 15.418], [-10.066, -9.966, 15.523], [-7.003, -1.441, 15.457], [-5.06, -10.936, 15.486], [-7.053, -9.039, 15.545], [-9.244, -7.14, 15.529], [-8.852, -4.987, 16.034], [-4.837, -8.768, 16.046], [-4.812, -1.252, 16.076], [-4.384, -4.618, 17.179], [-0.344, -0.856, 17.2], [-8.423, -8.395, 17.232], [-2.172, -4.398, 17.767], [-6.169, -0.604, 17.762], [-6.201, -8.161, 17.758], [-7.123, -3.428, 17.738], [-7.139, -11.002, 17.794], [-3.163, -7.189, 17.771], [-4.071, -2.493, 17.787], [-4.103, -10.038, 17.756], [-8.147, -6.237, 17.766], [-5.92, -5.999, 18.303], [-1.858, -2.237, 18.321], [-9.921, -9.797, 18.347], [-9.476, -5.638, 19.513], [-5.428, -1.851, 19.481], [-5.446, -9.404, 19.485], [-7.256, -5.409, 20.046], [-3.217, -1.61, 20.04], [-11.283, -9.172, 20.039], [-4.208, -4.438, 20.059], [-8.175, -0.647, 20.045], [-8.226, -8.208, 20.069], [-9.166, -3.493, 20.046], [-9.162, -11.051, 20.06], [-5.192, -7.247, 20.042], [-2.98, -7.027, 20.633], [-6.948, -3.248, 20.59], [-6.944, -10.802, 20.615]]}}], "notes_on_the_results": {"notes": ["in 1 of its 2 cells the two crystals have mixed, so the interface isn't abrupt: the barrier there is that of the mixed layer found, and not of the contact's own crystal and face, and the interface energy includes the heat of that reaction, as far as this thin cell and short search let it go", "the search could add or remove atoms at the chemical potentials given, as if from a reservoir, and the interface energy includes what that gained; had the two crystals been their only source, with pure elements left over, the same cells would give 1.98 J/m², or less if those elements reacted in turn"]}, "run_times": ["structure search with the learned potential PET-MAD, 2 runs (189 to 192 atoms): 814 to 822 s each on 16 vCPUs (AMD EPYC).", "r²SCAN relaxation in our DFT code, 2 runs (189 to 192 atoms): 342 to 351 s each on 16 vCPUs (Intel Xeon).", "r²SCAN single point in our DFT code (192 atoms): 439 s on 60 vCPUs (AMD EPYC).", "r²SCAN single point in our DFT code (189 atoms): 287 s on 60 vCPUs (Intel Xeon)."]}